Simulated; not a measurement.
{"formula": "K3BaCe2O6", "space_group": "C2/m", "property": "band gap", "method": {"name": "HSE06, without phonons or spin–orbit coupling", "program": "dft", "known_error": "We have no test on such magnets, and in our tests on 44 magnetic insulators of 3d metals HSE06 missed the measured gap by 0.7 eV on average."}, "notes": ["HSE06's band edges were sought on its k-mesh, at points where the ground state's bands lie at or near their edges, and where its own levels pointed to a narrower gap. So a place that symmetry doesn't fix is usually taken from those bands, and is only rough.", "Coordinates of k are in the reciprocal axes of the conventional cell.", "The remaining notes are on the crystal's structure and ground state.", "r²SCAN+U can choose the wrong magnetic order, or give one to a crystal that really has none."], "caution": "Some of these results are doubtful; see the notes after them.", "structure": {"cell": {"a": 6.404, "b": 11.09, "c": 6.599, "beta": 109.07}, "sites": [["K", "2a", 0, 0, 0], ["K", "4g", 0, 0.3347, 0], ["Ba", "2d", 0, 0.5, 0.5], ["Ce", "4h", 0, 0.1668, 0.5], ["O", "4i", 0.1942, 0, 0.6952], ["O", "8j", 0.2492, 0.1857, 0.3061]], "relaxed_in": "r²SCAN+U (U = 1 eV on Ce)", "starting_structure": "a guess, made by putting other elements into another crystal's structure, and relaxing or resizing it with learned potentials"}, "values": {"band_gap_eV": 0.61, "gap_type": "direct", "valence_top_at": "near k = (0.32, 0.99, −0.25)", "conduction_bottom_at": "near k = (0.32, 0.99, −0.25)", "least_direct_gap_eV": 0.61, "sizes_of_the_largest_moments_within_atomic_spheres_μB": {"Ce": 0.89}}, "ground_state": {"method": "r²SCAN+U", "program": "dft", "energy_above_hull_meV_per_atom": 0, "band_gap_eV": 0.0, "magnetic_order": "ferromagnetic", "kind_of_order_is_decided_in_this_method": false}, "notes_on_the_results": {"notes": ["Both edges belong to the majority spin.", "The valence bands are as high at a point near k = (0.32, 0.99, −0.08), to within 0.01 eV.", "The conduction bands are as low at a point near k = (0.6, 0, −0.2), to within 0.01 eV.", "HSE06's state is the lower of two that were found with the d or f orbitals filled differently, by 4 meV per atom.", "The structure was relaxed as a metal's, since r²SCAN+U leaves it no gap.", "The remaining notes are on the crystal's structure and ground state.", "The magnetic order is undecided, since the lowest states are too close to rank with confidence.", "The ground state's Fermi level lies less than 0.1 eV above a gap of about 2.2 eV, with 1 electron between them for every 12 atoms, and less than 0.1 eV below a gap of about 1.0 eV, with 1 hole between them for every 12 atoms.", "The crystal comes out as a metal with its U, which suits insulators: a U favours moments, and an order of charges or orbitals that would open a gap can be missed."]}, "run_times": {"this_property": ["HSE06 single point with band energies, 3 runs (12 atoms, 84 k-points, spin-polarised): from 8.0 min (bands at 9 k-points) to 10 min (bands at 14 k-points) on 16 vCPUs, summing to 27 min.", "PBEsol+U single point, 2 runs (12 atoms, 18 k-points, spin-polarised): 20 to 21 s each on 4 vCPUs (Intel Xeon).", "PBEsol+U search for the lowest filling of the orbitals (12 atoms, 18 k-points, spin-polarised, light settings): 78 s on 4 vCPUs (Intel Xeon).", "Together these used 7.4 vCPU-hours."]}}